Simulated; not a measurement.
{"formula": "Cu2TiV3(PO4)6", "space_group": "P1", "property": "orbital make-up of the electronic states", "method": {"name": "r²SCAN+U (U = 1.4 eV on Ti and 1 eV on V), with Löwdin's projections of the states", "program": "our DFT code", "known_error": "In our tests on eleven compounds of Cr to Ni, VASP's U, which acts on other orbitals than our DFT code's, gave the d states 1 to 9 points more of the valence edge, in one made the lowest empty state another band's, and moved the d states' centre up by up to 0.4 eV and the anion's p down by up to 0.6 in the five where those were compared, while another choice of orbitals often changes a share by 10 to 60% of itself."}, "notes": ["Our DFT code projects the states on free atoms' orbitals, made orthogonal by Löwdin's method, and our own script averages over energy, so counts and shares are approximate.", "A shell's centre is the mean energy of the middle 80% of its filled states, over all its element's atoms, and its marks are the means around their 10% and 90% points. Its count includes its share of the bonds, so a formally empty shell has one too.", "What a shell has below the lowest energy that is counted, as in the 2s bands of N, O and F, is left out, so its count can be short.", "Energies are from the Fermi level, and states are counted down to −12 eV. A shell may have gaps between its marks, so its centre is a mean and needn't be a level. Weight in a distant band can pull a mark far out, and the centre too.", "The U lowers the filled states of the shell that it acts on and raises the empty ones, so these figures depend on its size.", "Densities of states are of both spins, and are converged to about 5%, except beside narrow peaks and in dips. Those at the Fermi level are averaged over about 0.1 eV, so beside a steep edge they take in its tail.", "The rest of the states lies in shells that aren't named, such as most elements' outer s, or in no orbital, as between the atoms. Most metals' empty p shells aren't projected on, so their neighbours' counts and shares take in part of that weight.", "The remaining notes are on the crystal's structure and ground state.", "r²SCAN binds monovalent Cu in oxides too weakly against divalent Cu and the metal, by about 0.1 eV for each Cu atom in our test against measurement. So it makes Cu₂O unstable against CuO and Cu, though the real one is stable.", "r²SCAN+U can choose the wrong magnetic order, or give one to a crystal that really has none.", "With a U, an order of the d orbitals can distort a crystal far more than it really does."], "caution": "The crystal's structure or ground state is in some doubt; see the notes after the results.", "values": {"filled_shells": {"Cu 3d": {"electrons_per_atom": 9.5, "centre_eV": -1.57, "lower_mark_eV": -3.5, "upper_mark_eV": -0.6}, "Ti 3d": {"electrons_per_atom": 1.9, "centre_eV": -5.91, "lower_mark_eV": -9.2, "upper_mark_eV": -3.1}, "V 3d": {"electrons_per_atom": 2.9, "centre_eV": -3.91, "lower_mark_eV": -8.3, "upper_mark_eV": -0.5}, "P 3p": {"electrons_per_atom": 1.0, "centre_eV": -7.14, "lower_mark_eV": -8.3, "upper_mark_eV": -4.2}, "O 2p": {"electrons_per_atom": 5.0, "centre_eV": -4.92, "lower_mark_eV": -8.5, "upper_mark_eV": -2.5}}, "states_at_the_fermi_level_per_eV_per_atom": 0.18, "mean_states_per_eV_per_atom_in_ranges_from_the_fermi_level": {"−1.5 to 0 eV": 0.27, "−0.3 to 0 eV": 0.18, "0 to 0.3 eV": 0.21, "0 to 1.5 eV": 0.15}, "shares_at_the_fermi_level_percent": {"Cu 3d": 47, "V 3d": 31, "O 2p": 17, "P 3p": 1, "the rest": 3}, "states_at_the_fermi_level_per_eV_per_atom_of_its_element": {"Cu 3d": 1.51, "Ti 3d": 0.028, "V 3d": 0.68, "P 3p": 0.012, "O 2p": 0.046}}, "structure": {"cell": {"a": 8.405, "b": 8.423, "c": 8.529, "alpha": 119.35, "beta": 90.63, "gamma": 119.42}, "sites": [["Cu", "1a", 0, 0, 0], ["Cu", "1a", 0.4938, 0.9923, 0.4972], ["Ti", "1a", 0.3605, 0.2882, 0.6526], ["V", "1a", 0.1416, 0.7189, 0.8659], ["V", "1a", 0.6438, 0.7188, 0.3664], ["V", "1a", 0.8584, 0.2843, 0.1514], ["P", "1a", 0.0461, 0.7895, 0.544], ["P", "1a", 0.2475, 0.4946, 0.047], ["P", "1a", 0.4602, 0.2092, 0.2568], ["P", "1a", 0.5433, 0.7956, 0.7583], ["P", "1a", 0.7551, 0.5101, 0.9728], ["P", "1a", 0.9539, 0.2137, 0.4713], ["O", "1a", 0.006, 0.5681, 0.3841], ["O", "1a", 0.0643, 0.8215, 0.7381], ["O", "1a", 0.0814, 0.3125, 0.0619], ["O", "1a", 0.1189, 0.194, 0.5134], ["O", "1a", 0.1883, 0.6184, 0.0089], ["O", "1a", 0.244, 0.97, 0.5593], ["O", "1a", 0.2651, 0.0303, 0.0929], ["O", "1a", 0.3068, 0.3724, 0.884], ["O", "1a", 0.3823, 0.8167, 0.8192], ["O", "1a", 0.411, 0.6661, 0.2393], ["O", "1a", 0.4477, 0.1788, 0.4221], ["O", "1a", 0.4998, 0.5697, 0.6964], ["O", "1a", 0.5023, 0.4322, 0.3207], ["O", "1a", 0.5602, 0.8246, 0.5933], ["O", "1a", 0.5898, 0.3345, 0.7803], ["O", "1a", 0.6219, 0.1854, 0.1936], ["O", "1a", 0.6938, 0.6304, 0.131], ["O", "1a", 0.7382, 0.9717, 0.9238], ["O", "1a", 0.7573, 0.0284, 0.4509], ["O", "1a", 0.8173, 0.3858, 0.0105], ["O", "1a", 0.8872, 0.8162, 0.5064], ["O", "1a", 0.9195, 0.6887, 0.9538], ["O", "1a", 0.9397, 0.1856, 0.2784], ["O", "1a", 0.9918, 0.4319, 0.6311]], "relaxed_in": "r²SCAN+U (U = 1.4 eV on Ti and 1 eV on V)", "starting_structure": "a calculated one from the Materials Project"}, "ground_state": {"method": "r²SCAN+U", "program": "our DFT code", "energy_above_hull_meV_per_atom": 26, "magnetic_order": "ferrimagnetic"}, "notes_on_the_results": {"notes": ["Within 1.5 eV of the Fermi level the density of states, per eV and atom and averaged over about 0.1 eV, is highest (0.56) at −1.35 eV. It stays above half of that from −2.08 to −1.18 eV, which reaches beyond those 1.5 eV. Unaveraged, it is under 0.002, as in a gap or a very light band, from about +0.57 to +0.82 eV.", "The remaining notes are on the crystal's structure and ground state.", "The crystal's relaxation began in space group R3 with 36 atoms in the primitive cell, and didn't keep that symmetry.", "The electrons with a U may settle in several states, and this is the lowest that a search found in this cell.", "The crystal comes out as a metal with its U, which suits insulators: a U favours moments, and an order of charges or orbitals that would open a gap can be missed."]}, "run_times": {"this_property": ["Our DFT code, r²SCAN+U single point with density of states (36 atoms, 150 k-points, 1,100-point k-mesh for the density of states, spin-polarised): 33 min on 16 vCPUs (AMD EPYC)."]}}